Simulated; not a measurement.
{"material": "Pm-3m YPt₃(100) on Cmcm TiSi₂(010)", "family": "joints between two conductors", "design": {"substrate": "TiSi2 Cmcm", "film": "YPt3", "fit": 1}, "method": "One abrupt interface between two stoichiometric slabs in vacuum, at 0 K, with the film strained to the substrate. Indices are on the axes of each space group's standard setting. Each crystal was relaxed beforehand in r²SCAN+rVV10 in VASP. The learned potential PET-MAD ranked its faces and endings, and with D3 chose the arrangement, and but for magnetic metals and some other magnets set the film's thinning and inner displacements and each slab's far face, which DFT holds as they are. r²SCAN+rVV10 in our DFT code (PAW, 480 eV, dipole correction) relaxed up to 6 Å on each side of the interface, and the same atoms of each slab alone, for up to three pairs of endings. The values are those of the pair with the highest work of separation less the cost of its two cuts, which is the potential's less what the bare slabs gain in DFT.", "check_against_measurements": {"summary": "The works were compared with published values for 30 pairs. The 6 pairs of solid elements, whose values rest on estimated surface energies, were 0.27 J/m² off (root mean square), but the 24 of a metal on a carbide, nitride or boride, mostly measured as liquid drops and then raised by 28% (the median by which the solid metals' calculated surface energies exceed their liquids' measured surface tensions), were 1.3 J/m² too high on average, and their differences hardly beat predicting none (1.15 against 1.26 J/m²). The work functions of 41 faces, nearly all of elements, were 0.31 eV off, and 0.11 eV too low on average. Works between other compounds, and the distance, are unchecked. About a fifth of the library was added after this comparison: most of its magnets, ordered alloys and semimetals, every crystal of over 24 atoms, and those with Pr, Nd or a noble gas.", "properties": {"work of separation": {"bar": "missed, with an error in a change of 1.18 J/m², against a bar of 0.45 and 1.44 for predicting no change", "least_change_taken_as_resolved": "1.45 J/m²"}, "contact potential": {"bar": "missed, with an error in a change of 0.41 eV, against a bar of 0.30 and 0.82 for predicting no change", "least_change_taken_as_resolved": "0.45 eV"}}}, "warnings": ["Nothing tests how far the two crystals would react in time, or whether this interface could be grown. Other faces, endings or oxygen contents can give very different values."], "substrate": {"formula": "TiSi2", "space_group": "Cmcm", "lattice_lengths_A": [3.522, 13.501, 3.563], "face": "(010)", "cells_in_the_ending": 1, "outer_planes_before_relaxing": "Si, Ti at 0.6 Å, Si₂ at 2.6 Å", "on_the_relaxed_bare_face": "each element's outermost atom lies at a depth of 0.0 Å for Si and 0.5 Å for Ti", "bare_work_function_eV": 4.26}, "film": {"formula": "YPt3", "space_group": "Pm-3m", "lattice_lengths_A": [4.088, 4.088, 4.088], "face": "(100)", "cells_in_the_ending": 1, "outer_planes_before_relaxing": "Pt₂, YPt at 2.0 Å", "on_the_relaxed_bare_face": "each element's outermost atom lies at a depth of 0.0 Å for Pt and 2.0 Å for Y", "note": "The lattice lengths are the unstrained crystal's, and the bare levels the strained film's.", "bare_work_function_eV": 5.05}, "fit": "4 cells of YPt₃(100) on 5 of TiSi₂(010), with [001] along [201], in 62.8 Å² and 108 atoms; the film is strained by −2.5% and −3.7% in the plane and +3.2% along its normal", "values": {"work_of_separation_J_per_m2": 4.55, "shortest_distance_across_A": 2.36, "contact_potential_eV": 0.79}, "standard_errors": {}, "definitions": {"work_of_separation_J_per_m2": "The energy to part the interface into two relaxed slabs, with the film still strained.", "shortest_distance_across_A": "The shortest distance between an atom of the substrate and one of the film.", "contact_potential_eV": "The film's work function less the substrate's, on the bare faces that join."}, "search": ["the learned potential PET-MAD, with D3's dispersion, relaxed 48 placings of 6 pairs of endings, and has a work of separation of 5.10 J/m² for this one", "TiSi₂ ends, before relaxing and in one cell of its face, in Si, Ti at 0.6 Å, Si₂ at 2.6 Å", "YPt₃ ends, before relaxing and in one cell of its face, in Pt₂, YPt at 2.0 Å"], "other_endings": ["in the same DFT with TiSi₂ ending in Si₂, Ti at 2.0 Å, Si at 2.6 Å, which ranks 0.20 J/m² behind: contact potential −0.25 eV and work of separation 4.47 J/m², with a bare work function of 5.30 eV for TiSi₂ and Pt–Si nearest across (its joined cell's furthest atom, of Pt, moved 0.80 Å)", "in the same DFT with TiSi₂ ending in Ti, Si at 0.6 Å, Si at 2.2 Å, Ti at 2.8 Å, which ranks 0.30 J/m² behind: contact potential +1.36 eV and work of separation 4.40 J/m², with a bare work function of 3.69 eV for TiSi₂ and Pt–Si nearest across (its joined cell's furthest atom, of Si, moved 1.44 Å; less sure, for a rearranged joined cell)"], "bonding": "shortest distance across 2.36 Å (Pt–Si, the film's atom first); contacts within 1.17 times their covalent radii and 0.7 Å of both atoms' shortest: Pt–Si 25.5 per nm² at 2.36–2.51 Å, Pt–Ti 19.1 per nm² at 2.83–3.04 Å", "structure": {"cell_A": [[-7.045, 3.563, 0.0], [-3.522, -7.127, 0.0], [0.0, 0.0, 38.4]], "symbols": "Si Ti Si Si Ti Si Si Ti Si Si Ti Si Si Ti Si Si Ti Si Si Ti Si Si Ti Si Si Ti Si Si Ti Si Si Ti Si Si Ti Si Si Ti Si Si Ti Si Si Ti Si Si Ti Si Si Ti Si Si Ti Si Si Ti Si Si Ti Si Y Pt Pt Pt Y Pt Pt Pt Y Pt Pt Pt Y Pt Pt Pt Y Pt Pt Pt Y Pt Pt Pt Y Pt Pt Pt Y Pt Pt Pt Y Pt Pt Pt Y Pt Pt Pt Y Pt Pt Pt Y Pt Pt Pt", "substrate_atoms": 60, "positions_from_the_learned_potential_A": [[-5.28, -2.67, 6.89], [-7.04, -0.89, 7.48], [-7.04, -2.67, 9.44], [-5.28, -0.89, 9.46], [-5.28, -2.67, 11.45], [-7.04, -0.89, 12.02], [-3.52, -2.67, 13.6], [-5.28, -0.89, 14.16], [-5.29, -2.67, 16.14], [-7.04, -0.88, 16.16], [-7.03, -2.6, 18.1], [-5.27, -0.89, 19.35], [-5.28, 0.89, 6.89], [-7.04, 2.67, 7.48], [-7.04, 0.89, 9.44], [-8.8, -4.45, 9.46], [-5.28, 0.89, 11.45], [-7.04, 2.67, 12.02], [-3.52, 0.89, 13.6], [-8.81, -4.45, 14.19], [-5.27, 0.89, 16.14], [-7.04, 2.68, 16.2], [-6.97, 0.87, 18.1], [-8.75, -4.46, 18.76], [-1.76, -2.67, 6.89], [-3.52, -0.89, 7.48], [-3.52, -2.67, 9.44], [-1.76, -0.89, 9.46], [-1.76, -2.67, 11.45], [-3.52, -0.89, 12.02], [-7.04, 0.89, 13.6], [-1.75, -0.89, 14.19], [-1.76, -2.67, 16.16], [-3.53, -0.9, 16.16], [-3.59, -2.66, 18.1], [-1.77, -0.95, 18.73], [-1.76, 0.89, 6.89], [-7.04, -4.46, 7.48], [-3.52, 0.89, 9.44], [-5.28, -4.45, 9.46], [-5.28, -6.24, 11.45], [-7.04, -4.45, 12.02], [-3.52, -6.24, 13.6], [-5.28, -4.46, 14.19], [-1.76, 0.89, 16.18], [-7.04, -4.45, 16.18], [-3.54, 0.82, 18.09], [-5.34, -4.45, 18.76], [-8.81, -2.67, 6.89], [-3.52, -4.46, 7.48], [-3.52, -6.23, 9.44], [-8.8, -0.89, 9.46], [-8.81, -2.67, 11.45], [-3.52, -4.45, 12.02], [-7.04, -2.67, 13.6], [-8.81, -0.89, 14.19], [-8.81, -2.67, 16.17], [-3.53, -4.45, 16.2], [-3.52, -6.24, 18.21], [-8.8, -0.83, 18.73], [-5.28, -0.9, 31.51], [-6.16, 1.77, 31.14], [-7.04, -0.01, 29.18], [-4.39, 0.88, 29.17], [-5.27, -0.9, 27.06], [-6.15, 1.77, 27.02], [-7.04, -0.01, 24.95], [-4.4, 0.89, 24.95], [-5.27, -0.9, 22.78], [-6.16, 1.78, 22.94], [-7.31, -0.44, 20.55], [-4.84, 1.14, 20.55], [-1.76, -2.68, 31.51], [-2.64, -0.01, 31.14], [-3.51, -1.79, 29.18], [-0.87, -0.9, 29.17], [-1.75, -2.68, 27.06], [-2.63, -0.01, 27.02], [-3.5, -1.79, 24.95], [-0.86, -0.9, 24.94], [-1.75, -2.69, 22.72], [-2.63, -0.01, 22.93], [-3.25, -1.36, 20.55], [-7.22, 2.42, 20.45], [-7.04, -4.46, 31.51], [-7.92, -1.79, 31.14], [-8.8, -3.57, 29.18], [-6.16, -2.68, 29.17], [-7.03, -4.46, 27.06], [-7.91, -1.79, 27.02], [-8.79, -3.57, 24.93], [-6.15, -2.69, 24.95], [-7.04, -4.47, 22.71], [-7.91, -1.79, 22.94], [-8.56, -2.84, 20.44], [-5.73, -2.92, 20.55], [-3.52, -6.24, 31.51], [-4.4, -3.57, 31.14], [-5.27, -5.35, 29.18], [-2.63, -4.46, 29.17], [-3.51, -6.25, 27.06], [-4.39, -3.57, 27.02], [-5.28, -5.36, 24.93], [-2.64, -4.46, 24.93], [-3.51, -6.24, 22.72], [-4.4, -3.57, 22.94], [-5.53, -6.08, 20.44], [-3.35, -4.22, 20.45]], "relaxed_positions_A": [[-5.28, -2.67, 6.89], [-7.04, -0.89, 7.48], [-7.04, -2.67, 9.44], [-5.28, -0.89, 9.46], [-5.28, -2.67, 11.45], [-7.04, -0.89, 12.02], [-3.52, -2.67, 13.6], [-5.28, -0.89, 14.14], [-5.3, -2.67, 16.16], [-7.04, -0.87, 16.17], [-7.05, -2.61, 18.08], [-5.28, -0.89, 19.12], [-5.28, 0.89, 6.89], [-7.04, 2.67, 7.48], [-7.04, 0.89, 9.44], [-8.8, -4.45, 9.46], [-5.28, 0.89, 11.45], [-7.04, 2.67, 12.02], [-3.52, 0.89, 13.6], [-8.81, -4.45, 14.16], [-5.26, 0.89, 16.16], [-7.04, 2.68, 16.2], [-6.97, 0.9, 18.09], [-8.65, -4.46, 19.0], [-1.76, -2.67, 6.89], [-3.52, -0.89, 7.48], [-3.52, -2.67, 9.44], [-1.76, -0.89, 9.46], [-1.76, -2.67, 11.45], [-3.52, -0.89, 12.02], [-7.04, 0.89, 13.6], [-1.76, -0.89, 14.17], [-1.76, -2.67, 16.19], [-3.52, -0.91, 16.17], [-3.6, -2.68, 18.09], [-1.76, -1.02, 18.95], [-1.76, 0.89, 6.89], [-7.04, -4.46, 7.48], [-3.52, 0.89, 9.44], [-5.28, -4.45, 9.46], [-5.28, -6.24, 11.45], [-7.04, -4.45, 12.02], [-3.52, -6.24, 13.6], [-5.28, -4.46, 14.16], [-1.75, 0.88, 16.19], [-7.04, -4.46, 16.19], [-3.52, 0.83, 18.08], [-5.44, -4.45, 19.0], [-8.81, -2.67, 6.89], [-3.52, -4.46, 7.48], [-3.52, -6.23, 9.44], [-8.8, -0.89, 9.46], [-8.81, -2.67, 11.45], [-3.52, -4.45, 12.02], [-7.04, -2.67, 13.6], [-8.81, -0.89, 14.17], [-8.81, -2.66, 16.19], [-3.53, -4.46, 16.2], [-3.52, -6.24, 18.22], [-8.8, -0.76, 18.95], [-5.29, -0.89, 31.57], [-6.16, 1.78, 31.2], [-7.04, -0.0, 29.24], [-4.4, 0.89, 29.23], [-5.28, -0.9, 27.12], [-6.16, 1.78, 27.08], [-7.05, 0.0, 25.0], [-4.39, 0.9, 25.0], [-5.28, -0.89, 22.92], [-6.15, 1.77, 22.97], [-7.18, -0.3, 20.65], [-4.7, 0.98, 20.65], [-1.76, -2.68, 31.57], [-2.64, -0.0, 31.2], [-3.52, -1.78, 29.24], [-0.88, -0.9, 29.23], [-1.76, -2.68, 27.12], [-2.64, -0.0, 27.08], [-3.51, -1.79, 25.0], [-0.87, -0.89, 24.98], [-1.76, -2.68, 22.77], [-2.65, -0.01, 22.97], [-3.39, -1.49, 20.65], [-7.01, 2.44, 20.5], [-7.05, -4.46, 31.57], [-7.93, -1.79, 31.2], [-8.8, -3.57, 29.24], [-6.16, -2.68, 29.23], [-7.04, -4.46, 27.12], [-7.92, -1.78, 27.08], [-8.8, -3.57, 24.97], [-6.17, -2.69, 25.0], [-7.04, -4.46, 22.74], [-7.91, -1.78, 22.97], [-8.59, -2.62, 20.49], [-5.86, -2.77, 20.65], [-3.52, -6.24, 31.57], [-4.4, -3.57, 31.2], [-5.28, -5.35, 29.24], [-2.64, -4.46, 29.23], [-3.52, -6.24, 27.12], [-4.4, -3.57, 27.08], [-5.28, -5.35, 24.97], [-2.64, -4.46, 24.98], [-3.52, -6.24, 22.8], [-4.41, -3.56, 22.97], [-5.5, -6.29, 20.49], [-3.56, -4.23, 20.5]], "largest_force_eV_per_A": 0.064}, "run_times": ["structure search with the learned potential PET-MAD and D3 (108 atoms): 249 s on 16 vCPUs (AMD EPYC).", "r²SCAN+rVV10 relaxation of a slab in our DFT code, 7 runs (48 to 108 atoms): 28 to 266 s each on 16 vCPUs (AMD EPYC, Intel Xeon).", "r²SCAN+rVV10 single point of a slab in our DFT code, 7 runs (48 to 108 atoms): 25 to 275 s each on 16 vCPUs (AMD EPYC, Intel Xeon)."]}